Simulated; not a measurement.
{"material": "amorphous Zr₆₇W₂₁Si₁₂", "nominal_atomic_percent": {"Si": 12.0, "W": 21.0, "Zr": 67.0}, "how_its_cells_were_made": "The learned potential PET-MAD-S 1.6 cooled 6 melts of about 100 atoms (starting temperature 2600 to 3000 K) at 29 to 33 K/ps, with its pressure corrected to DFT's, to 45% of their starting temperature, and then to 300 K in a few ps. VASP, in r²SCAN at one k-point, without spin, then relaxed each glass's atoms and volume at 0 K. So fast a quench leaves more disorder than a real glass has, and the composition may really crystallise or unmix.", "cells": 6, "density": {"method": "The volume that VASP's r²SCAN gave after the learned potential's quench.", "known_error": "Against 31 measured amorphous metals it was 3% high on average, and its root-mean-square error in a change was 9%.", "g_per_cm3": 8.34}, "resistivity": {"method": "Calculated by the Kubo–Greenwood formula, in r²SCAN without spin, by our plane-wave PAW DFT code, at 500 eV on a shifted 3×3×3 mesh. The formula's delta function is broadened to a half-width of 0.1 eV at 1/e of its height. The cells' conductivities are averaged over the axes and then over the cells. The structure is VASP's relaxed one, with no thermal motion, so the temperature enters only by the Fermi function. Spin–orbit coupling, localisation beyond the cell, and a real sample's impurities, voids and surfaces are left out.", "known_error": "It narrowly missed our bar on 93 measured amorphous metals with under 40% of Mn, Fe and Co. It was about 10% low on average, and the root-mean-square error of the logarithm was 26% (32% among films), against 53% for one constant. By a split made afterwards, the 71 that are based on transition metals give 21% against 28%, with 83% of clearly different pairs in the right order, where our bar is 85%. All ten that measure over 300 µΩ cm came out at 0.4 to 0.7 of that. Only one of the 93 held nitrogen, and none was a boride or phosphide of an early transition metal.", "numerical_tests": "In tests on other cells, a 4×4×4 mesh moved seven resistivities by −2 to +7%. In PBEsol, 200 atoms moved three glasses' by about 1%, and raised a better conductor's by 19%. Our own sum on VASP's matrix elements agreed within 3% in three cells, in r²SCAN and PBEsol.", "cautions": ["Some of these results are doubtful; see the notes after them."], "at_300_k_microohm_cm": 160.0, "its_standard_error_over_the_cells": 2.0, "by_cell_microohm_cm": {"1": 164.0, "2": 158.0, "3": 165.0, "4": 159.0, "5": 160.0, "6": 154.0}, "at_other_broadenings_microohm_cm": {"0.05 eV": 166.0, "0.2 eV": 157.0, "0.4 eV": 153.0}, "notes_on_the_results": {"cautions": ["In cell 1, the program found no broadening at which the conductivity is level at 300 K.", "Among the checked alloys that were calculated at 100 to 200 µΩ cm, one constant did as well as this method (22%), so a small difference from another such alloy may not be real."]}}, "thermal_conductivity": {"method": "The electrons' part is from the same Kubo–Greenwood sums, in r²SCAN without spin, by our plane-wave PAW DFT code. The vibrations' part is by the harmonic theory of Allen and Feldman, in r²SCAN without spin, by our plane-wave PAW DFT code. That relaxed the atoms of cells 1 and 2 again, and found the force constants by perturbation theory, at 500 eV and Γ with the levels smeared by 0.2 eV. They were interpolated to 4×4×4 wavevectors, and the theory's delta function was given a standard deviation of 0.47 to 0.48 meV. The structure is frozen at every temperature. Anharmonicity and the long free paths of sound waves are left out.", "known_error": "It failed our check on 17 totals from laboratories, with a root-mean-square error of the logarithm of 44%, against 42% for a guess from one resistivity for all. Without one paper's three Fe–Sn films, whose values are indirect, those are 27 and 39%. By a split made afterwards, the seven non-magnetic ones, all bulk glasses of Zr or Pd, give 9 and 15%, but are too few to judge by. The electrons' part has the resistivity's error. In five non-magnetic glasses the vibrations' part was 0.4 to 0.8 of what the measured total leaves after the Wiedemann–Franz law. Only room temperature was compared.", "cautions": ["Some of these results are doubtful; see the notes after them."], "total_at_300_k_w_per_m_k": 5.08, "electrons_part_at_300_k_w_per_m_k": 4.57, "their_lorenz_number_v2_per_k2": 2.43e-08, "vibrations_part_at_300_k_w_per_m_k": 0.51, "total_by_temperature_w_per_m_k": {"100 K": 1.95, "150 K": 2.77, "200 K": 3.55, "250 K": 4.31, "300 K": 5.08, "400 K": 6.61, "500 K": 8.16, "600 K": 9.72}, "notes_on_the_results": {"cautions": ["In cell 1, some interpolated modes away from Γ are imaginary, and are left out.", "Cell 1: It had an imaginary mode of 13.7 cm⁻¹ at Γ, and was pushed along that and relaxed again."]}}, "thermopower": {"method": "The same Kubo–Greenwood sums, in r²SCAN without spin, by our plane-wave PAW DFT code.", "known_error": "It isn't converged in the mesh or the broadening, and halving or doubling that flipped its sign in about a third of 270 alloys. In three papers' nine glasses, eight of them based on Ca or Ga, its sign was right, and its root-mean-square error was 4 µV/K, against 6 for guessing zero. It didn't follow their changes with composition.", "at_300_k_microvolt_per_k": 2.6, "its_standard_error_over_the_cells": 0.9, "at_other_broadenings_microvolt_per_k": {"0.05 eV": 3.8, "0.2 eV": 1.6}}, "density_of_states": {"method": "Our sums over the same levels, in r²SCAN without spin, by our plane-wave PAW DFT code, each broadened by exp(−x²/s²) with s = 0.15 eV, and counting both spins.", "known_error": "It wasn't checked against measurements. A measured Sommerfeld coefficient is larger than the bare one, by the electrons' coupling to vibrations and spins.", "at_the_fermi_level_per_ev_and_atom": 0.92, "bare_sommerfeld_coefficient_mj_per_k2_and_mole_of_atoms": 2.2, "by_depth_below_the_fermi_level_per_ev_and_atom": {"0.5 eV": 1.08, "1 eV": 1.18, "1.5 eV": 1.15, "2 eV": 1.04, "2.5 eV": 0.9, "3 eV": 0.78, "3.5 eV": 0.61, "4 eV": 0.49, "4.5 eV": 0.29, "5 eV": 0.18, "5.5 eV": 0.12, "6 eV": 0.06, "6.5 eV": 0.0, "7 eV": 0.0, "7.5 eV": 0.01, "8 eV": 0.16}}, "thermodynamics": {"method": "Our harmonic sums over the modes of cells 1 and 2, in r²SCAN without spin, by our plane-wave PAW DFT code, at constant volume and with no part for electrons or spins.", "known_error": "They weren't checked against measurements. They leave out anharmonicity, expansion, the glass transition and the configurational entropy.", "heat_capacity_j_per_g_k": {"100 K": 0.164, "150 K": 0.199, "200 K": 0.215, "250 K": 0.224, "300 K": 0.229, "400 K": 0.234, "500 K": 0.237, "600 K": 0.239}, "vibrational_entropy_at_300_k_j_per_k_and_mole_of_atoms": 36.6, "zero_point_energy_mev_per_atom": 28.7}, "run_times": ["r²SCAN ground state and Kubo–Greenwood sums in our DFT code, 6 runs (100 atoms): 288 to 344 s each on 16 vCPUs (AMD EPYC).", "r²SCAN relaxation, perturbation theory and Allen–Feldman sums in our DFT code, 2 runs (100 atoms): 3,080 to 6,511 s each on 16 vCPUs (AMD EPYC)."]}